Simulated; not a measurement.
{"formula": "VCo2Ni8", "space_group": "C2/m", "property": "magnetic ground state among collinear orders", "method": {"name": "r²SCAN", "program": "dft", "known_error": "On metals of V to Ni other than oxides and halides in our tests, it told rightly whether a magnet has a net moment or is an antiferromagnet in 82 of 96, made strong magnets' net moments 14% too large on average, and gave moments to 13 of 22 that have no magnetic order. Its competing phases and elements may have used any of our builds. Put on one zero, their energies agreed within 0.13 meV per atom in nine of ten, but about one magnetic run in fifty ended in another state."}, "notes": ["The moments are spins alone, and a site's is that within a sphere whose radius is about 0.4 of its atom's shortest bond.", "A label such as Ni1 counts that element's sites, in the structure's order.", "Moments that are too large can reverse the polarisation's sign, as they do in iron.", "r²SCAN puts the magnetic metals Cr, Fe and Co too low in energy beside many of their compounds, so one that has been made can seem unstable, most of all where that element is among its competing phases.", "In our tests r²SCAN made most magnetic metals' net moments too large, a few by over half. A weak moment can be several times too large, and even a large one may not be real."], "caution": "Some of these results are doubtful; see the notes after them.", "structure": {"cell": {"a": 12.743, "b": 3.455, "c": 5.522, "beta": 104.47}, "sites": [["V", "2a", 0, 0, 0], ["Co", "4i", 0.2744, 0, 0.371], ["Ni", "4i", 0.0914, 0, 0.4502], ["Ni", "4i", 0.1836, 0, 0.9131], ["Ni", "4i", 0.3645, 0, 0.8191], ["Ni", "4i", 0.4532, 0, 0.2729]], "relaxed_in": "r²SCAN", "starting_structure": "a calculated one from the Alexandria database"}, "values": {"magnetic_order": "ferrimagnetic", "kind_of_order_is_decided_in_this_method": true, "net_moment_μB_per_formula_unit": 7.11, "magnetisation_T": 0.7, "site_moments_μB": {"V": -0.5, "Co": 2.01, "Ni1": 0.64, "Ni2": 0.63, "Ni3": 0.54, "Ni4": 0.35}, "spin_polarisation_at_fermi_level_percent": -47, "list_of_orders": [{"order": "parallel spins on Co with V opposed", "energy_meV_per_magnetic_atom": 0}, {"order": "spins opposed in none of the Co–Co pairs at 2.42 Å, none at 4.35 Å, half of the Ni2–Ni2 pairs at 5.01 Å and half of the Co–Co pairs at 5.57 Å", "energy_meV_per_magnetic_atom": 7.2}, {"order": "spins opposed in none of the Co–Co pairs at 2.42 Å, none at 4.35 Å, all of the Ni2–Ni2 pairs at 5.01 Å and all of the Co–Co pairs at 5.57 Å", "energy_meV_per_magnetic_atom": 14.1}, {"order": "spins opposed in all of the Co–Co pairs at 2.42 Å, none at 4.35 Å, none of the Ni2–Ni2 pairs at 5.01 Å and all of the Co–Co pairs at 5.57 Å", "energy_meV_per_magnetic_atom": 72}]}, "ground_state": {"method": "r²SCAN", "program": "dft", "energy_above_hull_meV_per_atom": 38}, "notes_on_the_results": {"notes": ["By their coarse meshes of k-points, the list's energies can be several meV off.", "The polarisation is averaged over about 0.1 eV, and is negative since it favours the minority spin.", "Spins are parallel out to 2.45 Å, and opposed in all of the Ni1–V pairs at 2.47 Å and in all of the Ni3–V pairs at 2.47 Å. That leaves out the Ni atoms with smaller moments.", "This is the lowest state found from 15 collinear starts. The list's distances and energies, per magnetic atom, are from rougher runs with fewer k-points, on the structure relaxed from parallel spins. With the two compared states relaxed and with the full k-points, the best other state of short period whose large spins aren't parallel (spins opposed in none of the Co–Co pairs at 2.42 Å, none at 4.35 Å, all of Ni2–Ni2 at 5.01 Å and all of Co–Co at 5.57 Å) lies 12.7 meV per magnetic atom higher. An order that turns over less often, as with two layers up and two down, or unevenly, as with one spin in four, lies closer to parallel spins, at +7.0 meV per magnetic atom with the full k-points, but isn't counted as the best other state. The list leaves out further states, from +26 up. The atoms that count as magnetic here are all of the V, all of the Co and 3/4 of the Ni."]}}